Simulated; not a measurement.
{"material": "amorphous SiO₂/largely crystalline HfO₂ with an oxide layer of 50% Ce and 50% Gd", "family": "dipole layers between amorphous silica and largely crystalline hafnia", "design": {"dopant": "Ce", "codopant": "Gd", "share": 50}, "added_cations_1e14_per_cm2": {"Ce": 3.63, "Gd": 3.63}, "method": "Learned potentials made this structure. NEP89 quenched the two films, and PET-MAD relaxed them, and then, with every mass set to 25 u, melted the middle of the stack at 5000 K, held it at 3200 K for 4.5 ps, cooled it to 1400 K in 9 ps and then to 100 K, and relaxed it. r²SCAN in VASP at 420 eV (PAW, Γ point, dipole correction) then relaxed it for up to 12 steps, towards 0.12 eV/Å. Atoms tagged 0 stayed where the potentials put them, and those tagged 2 moved as one body. A threshold shift is the vacuum step of a blank, which is the same stack with a layer of HfO₂, less this stack's. The learned potential is poor for open 4f shells, so it melted Y in place of Gd, and only the DFT relaxation tells the two apart. There Gd is trivalent, with its 4f electrons held in the core, so their levels are left out of the gap. Our DFT code has no PAW file of Eu, Gd or Yb with 4f in the core, so VASP calculated these cells. The undoped ones are our DFT code's.", "check_against_measurements": "This method missed its check: for six elements, differences between mean shifts were 0.32 V off, where 0.25 was allowed and predicting no change gives 0.44. That supports a large change's direction, and not its size. The other quantities are unchecked. No measured shift was compared for Ce. Measured with Gd alone, in other stacks: about −0.35 V from a cap of unknown dose, though +0.11 V without the gate's silicon overlayer (Caraveo-Frescas et al., Applied Physics Letters, 2012).", "limits": "There is no silicon channel, gate metal or fixed charge, and the layer was put at the interface by hand. The potentials have no explicit long-range electrostatics. PET-MAD's energies favour large dipoles more than r²SCAN's do, so it probably exaggerates differences between layers. The slab's free faces can set its gap. The melt's height is fixed by an assumed volume for each oxide, which the added thickness mostly repeats.", "note": "This is one small glass. Its step scatters from glass to glass by 0.6 to 1.2 V, depending on the layer, so only the mean of many is a prediction. A state's shares are of its weight inside VASP's PAW spheres, and another division would give other shares.", "zero_of_the_shifts": "The blank only adds HfO₂ to HfO₂, which should shift nothing, yet its vacuum step lies 0.26 ± 0.05 V from that of the stack with no layer, for an unknown cause. So the zero of these shifts is unsure by about that much, and those from the blank were mostly more negative than the measured ones.", "threshold_shift_of_all_cells_V": {"mean": -0.372, "standard_error": 0.061, "cells": 125, "mean_from_the_stack_with_no_layer": -0.116}, "r2SCAN": {"vacuum_step_hafnia_less_silica_eV": -1.711, "slab_gap_eV": 1.369, "highest_filled_state_shares": {"Si": 0.0, "O": 0.86, "Hf": 0.03, "Ce": 0.06, "Gd": 0.06}, "lowest_empty_state_shares": {"Si": 0.0, "O": 0.04, "Hf": 0.01, "Ce": 0.96, "Gd": 0.0}, "threshold_shift_V": 0.238, "largest_force_left_eV_per_angstrom": 0.253, "dopants": {"Ce": {"effective_coordination_number": 4.2, "oxygen_bond_angstrom": 2.181, "share_of_its_oxygens_on_Si": 0.37, "share_of_its_oxygens_on_Hf": 0.47}, "Gd": {"effective_coordination_number": 5.21, "oxygen_bond_angstrom": 2.287, "share_of_its_oxygens_on_Si": 0.26, "share_of_its_oxygens_on_Hf": 0.63}}, "Si_O_Si_bridges": 43, "oxygens_on_one_Si": 10, "O_O_bonds": 0}, "structure_from_the_learned_potentials": {"cell_angstrom": [10.5, 10.5, 29.0], "elements": "Si Si O O O O O Si O O Si O O O Si O O O Si O O Si Si O O O O Si O O O O Si O Si O Si O Si O O O O O Si O Si Si Si O O Si Si O O O O O O Si O O O O O Si O Si Si O Si O O O O Hf O Hf Hf Hf O O O O O O Hf Hf Hf O O O Hf Hf Hf O O O O O Hf O O O O Hf Hf O O Hf O Hf O O O Hf Hf O O O Hf Hf O O Hf O Hf Hf O Hf O Hf O O O O O O O O O O O O O O Ce Gd O O Gd O Ce O Gd O Gd Ce O O O O Ce O O O", "tags": "0001110101000000110010010001101100011110110111111000000001011011000101102221221221121121121221121121222211112222121212121211112221221111111122221111111111111111111111", "positions_angstrom": [[7.484, 8.54, 6.052], [7.099, 0.85, 6.04], [1.597, 6.34, 5.709], [6.275, 0.128, 12.138], [5.194, 4.402, 12.08], [0.485, 4.986, 13.895], [4.735, 9.194, 8.718], [0.426, 7.403, 11.594], [6.748, 2.186, 5.174], [0.906, 0.673, 10.396], [2.865, 2.581, 6.177], [6.34, 3.605, 7.284], [8.898, 7.745, 6.098], [1.711, 3.65, 5.74], [1.023, 4.974, 6.351], [5.766, 0.5, 6.94], [3.116, 5.347, 13.856], [3.753, 1.262, 14.304], [5.43, 6.338, 5.815], [4.28, 2.982, 5.537], [6.761, 2.5, 10.973], [6.027, 9.98, 8.19], [9.657, 0.68, 7.87], [10.11, 2.527, 11.445], [5.428, 6.012, 7.43], [2.886, 7.628, 7.666], [1.308, 4.886, 7.953], [7.101, 10.105, 13.478], [1.086, 6.667, 10.315], [9.919, 5.189, 6.159], [6.58, 0.335, 9.445], [1.398, 7.24, 12.867], [6.574, 5.019, 8.067], [10.076, 2.051, 8.665], [5.82, 3.424, 5.744], [1.788, 3.058, 9.966], [6.993, 0.887, 10.899], [8.278, 0.647, 13.902], [7.944, 7.573, 11.994], [6.456, 7.503, 5.386], [3.444, 1.027, 10.061], [9.968, 4.745, 9.973], [7.07, 8.876, 7.6], [10.421, 8.943, 11.254], [5.72, 3.78, 10.7], [6.518, 4.797, 9.675], [1.671, 6.11, 14.068], [2.369, 0.014, 10.776], [9.146, 9.501, 10.352], [3.097, 2.569, 7.776], [2.08, 8.963, 5.58], [1.762, 10.338, 6.411], [2.645, 7.499, 6.062], [8.332, 1.097, 7.06], [2.472, 10.2, 7.854], [7.482, 9.965, 5.24], [10.321, 6.966, 8.11], [2.57, 9.031, 10.098], [4.007, 6.961, 5.372], [0.41, 5.73, 9.118], [2.374, 10.438, 12.362], [2.395, 1.121, 5.656], [9.452, 9.887, 8.834], [4.449, 3.361, 9.809], [0.201, 0.15, 6.74], [9.241, 6.435, 6.989], [7.943, 5.784, 7.68], [0.401, 2.224, 10.068], [3.154, 8.936, 8.588], [8.023, 8.33, 10.534], [3.193, 2.49, 9.377], [5.884, 4.93, 5.088], [5.65, 4.222, 21.896], [5.653, 7.722, 21.889], [8.178, 0.729, 22.09], [0.196, 7.731, 19.769], [8.175, 7.727, 22.087], [4.394, 0.722, 23.473], [5.609, 0.623, 19.691], [9.644, 4.225, 23.485], [2.924, 7.719, 22.08], [9.423, 7.705, 18.126], [6.865, 5.969, 20.218], [0.403, 0.735, 21.892], [6.094, 10.044, 14.725], [1.531, 6.028, 20.185], [4.395, 4.22, 23.479], [5.061, 6.094, 13.315], [2.872, 9.59, 18.476], [5.684, 2.474, 23.853], [2.666, 9.54, 16.463], [0.4, 4.222, 21.902], [9.644, 7.725, 23.474], [8.1, 6.099, 18.363], [0.097, 4.072, 19.849], [3.244, 2.468, 23.908], [1.576, 9.478, 20.237], [1.32, 0.712, 18.196], [0.436, 9.477, 23.836], [8.833, 5.372, 16.653], [1.812, 9.473, 22.369], [0.402, 7.721, 21.891], [2.928, 0.725, 22.083], [3.245, 9.47, 23.894], [9.54, 2.417, 19.654], [0.193, 0.797, 19.836], [5.606, 4.336, 19.68], [6.835, 7.722, 18.226], [8.494, 5.98, 23.907], [9.647, 0.726, 23.477], [5.655, 0.732, 21.894], [1.808, 2.472, 22.382], [1.039, 4.149, 18.098], [5.683, 9.473, 23.841], [6.333, 2.49, 20.171], [7.06, 5.975, 22.378], [2.526, 2.471, 18.145], [8.175, 4.226, 22.099], [3.93, 1.016, 18.538], [3.245, 5.975, 23.905], [5.426, 7.738, 19.745], [7.062, 9.477, 22.377], [1.622, 2.501, 20.203], [5.641, 5.194, 14.944], [8.103, 9.336, 18.417], [9.555, 9.614, 19.808], [4.393, 7.72, 23.468], [1.808, 5.97, 22.381], [8.497, 9.476, 23.905], [7.244, 4.197, 15.893], [0.434, 5.977, 23.853], [7.06, 2.476, 22.384], [1.473, 7.916, 18.242], [6.745, 0.342, 18.072], [6.856, 9.452, 20.254], [7.912, 8.721, 13.132], [9.52, 5.784, 19.769], [9.019, 9.968, 16.785], [0.753, 9.792, 14.459], [4.352, 9.473, 19.942], [8.496, 2.475, 23.912], [5.684, 5.974, 23.845], [0.436, 2.472, 23.856], [2.924, 4.221, 22.096], [4.344, 6.004, 19.949], [8.212, 4.262, 13.982], [9.368, 4.341, 12.382], [7.46, 0.976, 16.017], [5.953, 2.653, 15.822], [4.333, 7.916, 13.632], [4.079, 3.283, 14.871], [4.024, 7.761, 18.173], [3.582, 9.807, 14.343], [3.895, 3.883, 18.65], [0.041, 3.821, 15.848], [8.575, 0.378, 11.057], [0.499, 8.693, 16.28], [0.049, 0.674, 13.154], [9.427, 6.769, 12.056], [8.659, 2.769, 16.263], [6.632, 4.668, 17.94], [0.175, 2.355, 14.178], [2.828, 6.008, 18.346], [1.461, 6.755, 15.544], [2.424, 3.07, 16.257], [6.779, 6.542, 12.246]]}, "structure_after_r2SCAN": {"cell_angstrom": [10.5, 10.5, 29.0], "elements": "Si Si O O O O O Si O O Si O O O Si O O O Si O O Si Si O O O O Si O O O O Si O Si O Si O Si O O O O O Si O Si Si Si O O Si Si O O O O O O Si O O O O O Si O Si Si O Si O O O O Hf O Hf Hf Hf O O O O O O Hf Hf Hf O O O Hf Hf Hf O O O O O Hf O O O O Hf Hf O O Hf O Hf O O O Hf Hf O O O Hf Hf O O Hf O Hf Hf O Hf O Hf O O O O O O O O O O O O O O Ce Gd O O Gd O Ce O Gd O Gd Ce O O O O Ce O O O", "tags": "0001110101000000110010010001101100011110110111111000000001011011000101102221221221121121121221121121222211112222121212121211112221221111111122221111111111111111111111", "positions_angstrom": [[7.484, 8.54, 6.052], [7.099, 0.85, 6.04], [1.597, 6.34, 5.709], [6.321, 0.063, 12.081], [5.289, 4.357, 12.134], [0.684, 5.119, 13.638], [4.735, 9.194, 8.718], [0.557, 7.487, 11.528], [6.748, 2.186, 5.174], [0.97, 0.681, 10.334], [2.865, 2.581, 6.177], [6.34, 3.605, 7.284], [8.898, 7.745, 6.098], [1.711, 3.65, 5.74], [1.023, 4.974, 6.351], [5.766, 0.5, 6.94], [3.304, 5.512, 13.651], [4.007, 1.37, 13.955], [5.43, 6.338, 5.815], [4.28, 2.982, 5.537], [6.784, 2.475, 10.961], [6.027, 9.98, 8.19], [9.657, 0.68, 7.87], [10.122, 2.533, 11.352], [5.428, 6.012, 7.43], [2.886, 7.628, 7.666], [1.308, 4.886, 7.953], [7.171, 10.072, 13.417], [1.18, 6.665, 10.28], [9.919, 5.189, 6.159], [6.606, 0.334, 9.422], [1.577, 7.421, 12.771], [6.574, 5.019, 8.067], [10.076, 2.051, 8.665], [5.82, 3.424, 5.744], [1.821, 3.081, 9.967], [7.033, 0.872, 10.87], [8.374, 0.626, 13.729], [8.067, 7.548, 11.934], [6.456, 7.503, 5.386], [3.504, 1.047, 10.02], [9.966, 4.826, 9.966], [7.07, 8.876, 7.6], [10.502, 8.995, 11.172], [5.766, 3.769, 10.713], [6.538, 4.785, 9.674], [1.859, 6.227, 13.895], [2.434, 0.038, 10.732], [9.192, 9.51, 10.31], [3.097, 2.569, 7.776], [2.08, 8.963, 5.58], [1.762, 10.338, 6.411], [2.645, 7.499, 6.062], [8.332, 1.097, 7.06], [2.472, 10.2, 7.854], [7.482, 9.965, 5.24], [10.321, 6.966, 8.11], [2.594, 9.031, 10.102], [4.007, 6.961, 5.372], [0.448, 5.761, 9.096], [2.441, 10.481, 12.308], [2.395, 1.121, 5.656], [9.477, 9.868, 8.792], [4.461, 3.404, 9.844], [0.201, 0.15, 6.74], [9.241, 6.435, 6.989], [7.943, 5.784, 7.68], [0.454, 2.213, 10.018], [3.154, 8.936, 8.588], [8.098, 8.324, 10.492], [3.234, 2.519, 9.369], [5.884, 4.93, 5.088], [5.831, 4.394, 21.598], [5.833, 7.894, 21.592], [8.358, 0.9, 21.793], [0.393, 7.89, 19.514], [8.355, 7.898, 21.79], [4.574, 0.894, 23.176], [5.79, 0.798, 19.426], [9.824, 4.396, 23.188], [3.104, 7.891, 21.783], [9.605, 7.879, 17.921], [7.048, 6.146, 19.951], [0.584, 0.907, 21.594], [6.195, 10.098, 14.684], [1.726, 6.178, 19.904], [4.576, 4.392, 23.181], [5.24, 6.218, 13.172], [3.072, 9.769, 18.23], [5.864, 2.646, 23.556], [2.836, 9.666, 16.233], [0.58, 4.394, 21.605], [9.824, 7.897, 23.177], [8.28, 6.281, 18.13], [0.331, 4.24, 19.568], [3.425, 2.64, 23.61], [1.776, 9.662, 19.962], [1.544, 0.882, 17.931], [0.616, 9.648, 23.539], [9.0, 5.609, 16.414], [1.992, 9.644, 22.072], [0.582, 7.893, 21.594], [3.108, 0.897, 21.785], [3.425, 9.642, 23.597], [9.769, 2.6, 19.364], [0.4, 0.975, 19.549], [5.783, 4.502, 19.414], [7.029, 7.898, 17.968], [8.674, 6.152, 23.609], [9.828, 0.898, 23.179], [5.835, 0.904, 21.596], [1.988, 2.644, 22.084], [1.296, 4.316, 17.827], [5.864, 9.645, 23.543], [6.516, 2.662, 19.889], [7.24, 6.146, 22.081], [2.743, 2.634, 17.854], [8.356, 4.397, 21.802], [4.133, 1.181, 18.273], [3.426, 6.147, 23.607], [5.617, 7.912, 19.461], [7.243, 9.648, 22.08], [1.824, 2.671, 19.925], [5.827, 5.465, 14.847], [8.291, 9.508, 18.197], [9.767, 9.799, 19.549], [4.573, 7.891, 23.171], [1.988, 6.141, 22.084], [8.677, 9.647, 23.608], [7.402, 4.402, 15.707], [0.615, 6.149, 23.555], [7.24, 2.648, 22.086], [1.688, 8.072, 18.029], [6.939, 0.505, 17.849], [7.042, 9.618, 19.986], [7.929, 8.651, 13.109], [9.724, 5.925, 19.488], [9.23, 10.151, 16.6], [0.828, 9.856, 14.294], [4.55, 9.64, 19.67], [8.676, 2.646, 23.615], [5.864, 6.145, 23.548], [0.616, 2.644, 23.558], [3.105, 4.393, 21.799], [4.538, 6.18, 19.643], [8.348, 4.418, 13.85], [9.515, 4.416, 12.235], [7.663, 1.18, 15.829], [6.155, 2.848, 15.545], [4.625, 8.058, 13.347], [4.308, 3.39, 14.501], [4.229, 7.947, 17.896], [3.785, 9.907, 14.166], [4.092, 4.047, 18.381], [0.208, 4.029, 15.641], [8.624, 0.385, 11.002], [0.629, 8.788, 16.109], [0.123, 0.766, 13.026], [9.587, 6.842, 12.034], [8.828, 2.997, 16.152], [6.811, 4.858, 17.713], [0.194, 2.521, 13.999], [3.031, 6.176, 18.044], [1.655, 6.783, 15.412], [2.659, 3.172, 15.976], [6.974, 6.429, 12.093]]}, "run_times": ["melt and quench of 2 cells with the learned potential PET-MAD, 64 runs (166 atoms): 2,301 to 6,951 s each on 4 vCPUs (AMD EPYC, Intel Xeon).", "r²SCAN relaxation in VASP, 128 runs (166 atoms): 1,410 to 22,341 s each on 16 vCPUs (AMD EPYC, Intel Xeon).", "HSE06 single point in VASP, 4 runs (166 atoms): 1,555 to 2,785 s each on 16 vCPUs (AMD EPYC, Intel Xeon)."]}